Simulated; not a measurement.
{"formula": "Hf4Nb2Sn3C3", "space_group": "C2/c", "property": "Mössbauer parameters", "of": {"nucleus": "119Sn"}, "method": {"name": "r²SCAN", "program": "dft", "known_error": "In our tests its isomer shifts missed 27 measured ones by 0.12 mm/s on average, and its splittings were typically a quarter off, and too large for tin(II)."}, "notes": ["The parameters are for atoms at rest. Velocities are for the γ ray of 23.87 keV. The splitting has the sign of eQVzz, for the excited level's tabulated quadrupole moment Q of −132 mb (Stone, IAEA, INDC(NDS)-0833, 2021). A site's number counts its element's sites in the structure's order.", "The isomer shift is against CaSnO₃ or SnO₂, from the density at the nucleus by a straight line that is fitted to the measured shifts of 27 sites. How well it ranks similar crystals hasn't been tested.", "Spin–orbit coupling is left out, which can move the gradients at and beside Hf and Sn. In our tests it moved some heavy elements' by next to nothing, and Bi's in Bi₂Se₃ by over half.", "The remaining notes are on the crystal's structure and ground state.", "r²SCAN puts grey tin, the reference for Sn, about 0.1 eV per atom too far below white tin, the metal (against the real difference in Mehl et al., arXiv:2010.07168). So a metal's formation energy can be about 0.1 eV too high for each Sn atom, as our fit to measured intermetallics also finds, with a wide scatter. That changes its energy above the hull only where elemental Sn is a competing phase."], "values": {"sites": {"Sn1": {"isomer_shift_mm_per_s": 1.96, "quadrupole_splitting_mm_per_s": 2.17, "Vzz_1e21_V_per_m2": -26.2, "asymmetry": 0.03, "Vzz_axis": "at 37° to its shortest bond (to Nb)"}, "Sn2": {"isomer_shift_mm_per_s": 1.97, "quadrupole_splitting_mm_per_s": 2.2, "Vzz_1e21_V_per_m2": -26.6, "asymmetry": 0.02, "Vzz_axis": "at 37° to its shortest bond (to Nb)"}}, "mean_isomer_shift_mm_per_s": 1.97}, "structure": {"cell": {"a": 9.821, "b": 5.682, "c": 14.743, "beta": 102.8}, "sites": [["Hf", "8f", 0.1121, 0.0817, 0.0871], ["Hf", "8f", 0.2202, 0.0844, 0.4129], ["Nb", "8f", 0.0575, 0.4153, 0.9178], ["Sn", "4e", 0, 0.9041, 0.25], ["Sn", "8f", 0.1608, 0.4227, 0.2496], ["C", "4c", 0.25, 0.25, 0], ["C", "8f", 0.0832, 0.2504, 0.5]], "relaxed_in": "r²SCAN", "starting_structure": "a calculated one from the Open Quantum Materials Database"}, "ground_state": {"method": "r²SCAN", "program": "dft", "energy_above_hull_meV_per_atom": 8, "magnetic_order": "none"}, "notes_on_the_results": {"notes": ["By Löwdin's projections, Sn1's valence shell holds 1.37 s and 2.82 p electrons, of which the p orbital along the axis of Vzz holds 1.17 electrons, and the two across it 0.82 each on average; Sn2's valence shell holds 1.37 s and 2.81 p electrons, of which the p orbital along the axis of Vzz holds 1.17 electrons, and the two across it 0.82 each on average. These counts move charge from anions to cations, so they compare only between sites with like neighbours, and to about 0.03 electron. In our tests such counts followed large changes of a gradient, but not always those of about 10%. In a few test crystals an s electron was worth about +3.6 mm/s of shift, and a p electron −0.4."]}, "run_times": {"this_property": ["r²SCAN single point with electric field gradients, 2 runs (24 atoms): 43 s (243 k-points) and 1.7 min (484 k-points) on 16 vCPUs (Intel Xeon).", "r²SCAN single point (24 atoms, 243 k-points): 55 s on 16 vCPUs (Intel Xeon).", "Together these used 53 vCPU-minutes."]}}